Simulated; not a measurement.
{"guest": "Mg", "face": "C54-TiSi₂(111)", "about": "Mg in place of Ti, from the face inwards. That bears on whether it gathers at the face of a growing film of TiSi2, or is buried in it. The face was cut from the crystal with a = 4.81, b = 8.27, c = 8.54 Å, with Si outermost.", "method": "Plane-wave PAW DFT in VASP 6.6.1, with its usual datasets at 450 eV. rev-vdW-DF2 made the structures, from the proposals of the learned potential PET-MAD. RPBE, BEEF-vdW and r²SCAN+rVV10 are single points on those, with all lengths scaled to each one's own lattice. The face is an ideal one, in a small cell with no other defect, and energies are electronic unless they say otherwise. The slab is Ti18Si36, 10.6 Å thick with its lowest 15 atoms held, in a cell of 0.68 nm² by 24.4 Å. Its k-mesh is 3×2 shifted for structures and 5×4 shifted for energies, which are extrapolated from a Gaussian smearing of 0.2 eV, and have a dipole correction. The slab's runs have no spin, and each state was tested for a magnet from one start in rev-vdW-DF2. As the clean slab relaxed, an atom moved by 1.07 Å from the ideal cut. Against rev-vdW-DF2's, lengths are +0.7% in RPBE, -0.1% in BEEF-vdW, -0.4% in r²SCAN+rVV10. The guest is counted from solid Mg, and the atom that it replaces from solid Ti, which needn't be in equilibrium with this compound.", "search": "One Ti atom was replaced in each of 3 of its planes. At each site, PET-MAD relaxed 32 starts up to 1.5 Å off the site, and DFT the lowest one or two that stayed within 2.4 Å of it and left the other atoms on theirs. Any structure in which whole planes of the film had slid was set aside, even if lower, since these values are for the unfaulted film. The guest may be lower between the atoms, on top of the face, or where a neighbour has filled the site, none of which is sought here, and nor is any barrier.", "known_errors": ["Our check against measurements, mostly quoted ones, had only lone atoms in pure metals, with no halogen and only two on a lattice site. It added the interstitials' zero-point energies. For the deepest H's energy against the enthalpy of solution in the bulk, in 14 cases (H), rev-vdW-DF2 was off by a mean 0.11 eV (24% of their mean size), and by 21% in the changes between them, which met our mark. The first figure is 42% in RPBE, 52% in BEEF-vdW and 23% in r²SCAN+rVV10. For the face's state against the deepest, beside the enthalpy of segregation, in 15 cases (C, S, Si and H), rev-vdW-DF2 was off by a mean 0.29 eV (23% of their mean size), and by 56% in the changes between them, which missed our mark. The first figure is 25% in RPBE, 25% in BEEF-vdW and 30% in r²SCAN+rVV10. Those on a lattice site were off by 0.70 eV (50%) and 0.75 eV (79%), against measurements that we had marked beforehand as weak.", "In random samples, the differences between a case's states and tops moved by a mean 0.01 eV (1% of their mean size) and at most 0.10 eV, in 174 cases, with two more k-points each way in rev-vdW-DF2. Lone atoms' formation energies then moved by a mean 0.01 eV (1% of their mean size) and at most 0.14 eV, in 171 cases. The Bader charges' grid wasn't tested.", "Our DFT code, a second code with its own datasets, differed on the energies between states and tops by a mean 0.02 eV (1% of their mean size) and at most 0.14 eV, in 122 cases, and in r²SCAN+rVV10 by a mean 0.02 eV (1% of their mean size) and at most 0.15 eV, in 122 cases. It didn't repeat the formation energies.", "On lattice sites, a larger slab moved those differences in rev-vdW-DF2 by a mean 0.11 eV (13% of their mean size) and at most 0.53 eV, in 18 cases, and the formation energies by a mean 0.09 eV (5% of their mean size) and at most 0.59 eV, in 20 cases.", "Between the atoms, a larger slab moved those differences in rev-vdW-DF2 by a mean 0.08 eV (4% of their mean size) and at most 0.37 eV, in 9 cases, and the formation energies by a mean 0.05 eV (4% of their mean size) and at most 0.20 eV, in 9 cases.", "With three times the starts, on the same potential, 1 of 119 states and 1 of 15 tops were new or over 0.05 eV lower."], "sites": [{"site_under_the_outermost_atoms_Å": 1.0, "the_guest_lies": "in the site", "formation_energy_eV": {"rev-vdW-DF2": 1.66, "RPBE": 1.71, "BEEF-vdW": 1.76, "r²SCAN+rVV10": 1.84, "range": "0.18 eV, 10% of their mean size", "signs": "agree"}, "energy_over_that_at_4.7_Å_eV": {"rev-vdW-DF2": -1.11, "RPBE": -1.03, "BEEF-vdW": -1.09, "r²SCAN+rVV10": -1.13, "range": "0.10 eV, 9% of their mean size", "signs": "agree"}, "in_rev-vdW-DF2": {"move_off_the_site_Å": 0.31, "height_over_the_clean_face's_outermost_atoms_Å": -0.68, "nearest_neighbours_Å": {"Si": [2.58, 2.6, 2.61, 2.75, 2.83, 2.95, 2.98, 3.09]}, "bader_charge_e": 1.49, "largest_move_of_a_film_atom_Å": 0.39, "it_and_its_neighbours_Å": "Mg 0.00 0.00 -0.68; Si -1.66 -1.96 -0.75; Si -1.80 1.73 0.03; Si 2.36 1.11 -0.56; Si 2.39 -1.16 0.02; Si -0.95 -1.10 -3.11; Si 0.68 0.87 -3.42; Si 2.15 -1.18 -2.37; Si -1.68 1.97 -2.36"}}, {"site_under_the_outermost_atoms_Å": 1.8, "the_guest_lies": "in the site", "formation_energy_eV": {"rev-vdW-DF2": 1.84, "RPBE": 1.88, "BEEF-vdW": 1.96, "r²SCAN+rVV10": 2.03, "range": "0.19 eV, 10% of their mean size", "signs": "agree"}, "energy_over_that_at_4.7_Å_eV": {"rev-vdW-DF2": -0.93, "RPBE": -0.85, "BEEF-vdW": -0.89, "r²SCAN+rVV10": -0.93, "range": "0.08 eV, 9% of their mean size", "signs": "agree"}, "in_rev-vdW-DF2": {"move_off_the_site_Å": 0.5, "height_over_the_clean_face's_outermost_atoms_Å": -1.26, "nearest_neighbours_Å": {"Si": [2.68, 2.73, 2.73, 2.81, 2.85, 2.96, 2.96, 3.09, 3.13], "Ti": [3.04, 3.06, 3.16]}, "bader_charge_e": 1.52, "largest_move_of_a_film_atom_Å": 0.3, "it_and_its_neighbours_Å": "Mg 0.00 0.00 -1.26; Si 1.64 -2.00 -0.56; Si -2.30 1.22 -0.44; Si 1.57 1.95 -2.34; Si -2.34 -1.07 -2.39; Si 1.72 1.86 0.05; Si -0.07 -2.04 -3.40; Si -2.40 -1.21 -0.01; Ti -0.76 -2.94 -0.97; Ti -0.60 2.98 -0.95; Si -1.54 1.95 -3.10; Si 2.28 -1.07 -3.12; Ti 3.15 -0.01 -0.96"}}, {"site_under_the_outermost_atoms_Å": 4.7, "the_guest_lies": "in the site", "formation_energy_eV": {"rev-vdW-DF2": 2.77, "RPBE": 2.74, "BEEF-vdW": 2.85, "r²SCAN+rVV10": 2.96, "range": "0.22 eV, 8% of their mean size", "signs": "agree"}, "in_rev-vdW-DF2": {"move_off_the_site_Å": 0.05, "height_over_the_clean_face's_outermost_atoms_Å": -4.73, "nearest_neighbours_Å": {"Si": [2.61, 2.63, 2.65, 2.67, 2.74, 2.82, 2.83, 2.85, 2.85, 2.95], "Ti": [3.13, 3.18]}, "bader_charge_e": 1.53, "largest_move_of_a_film_atom_Å": 0.13, "it_and_its_neighbours_Å": "Mg 0.00 0.00 -4.73; Si -0.86 -1.05 -6.96; Si 2.42 0.93 -4.33; Si -1.56 -2.11 -4.33; Si 0.09 2.10 -3.08; Si -0.69 -0.95 -2.25; Si 0.84 0.94 -7.25; Si -2.26 1.02 -3.37; Si 2.31 -1.08 -5.99; Si -1.57 2.01 -6.00; Si 1.61 -2.04 -3.33; Ti 0.84 2.90 -5.57; Ti -3.05 -0.06 -5.59"}}], "run_times": ["rev-vdW-DF2 single points on a crystal at several volumes in VASP, 3 runs (2 to 6 atoms): 495 to 784 s each on 16 vCPUs (AMD EPYC).", "RPBE single points on a crystal at several volumes in VASP, 3 runs (2 to 6 atoms): 32 to 281 s each on 16 vCPUs (AMD EPYC).", "BEEF-vdW single points on a crystal at several volumes in VASP, 3 runs (2 to 6 atoms): 449 to 917 s each on 16 vCPUs (AMD EPYC).", "r²SCAN+rVV10 single points on a crystal at several volumes in VASP, 3 runs (2 to 6 atoms): 160 to 1,004 s each on 16 vCPUs (AMD EPYC).", "a search with the learned potential PET-MAD, 4 runs (54 atoms): 40 to 65 s each on 16 vCPUs (AMD EPYC).", "rev-vdW-DF2 relaxation of a slab in VASP, with the learned potential PET-MAD choosing the steps, 5 runs (54 atoms): 385 to 732 s each on 16 vCPUs (AMD EPYC, Intel Xeon).", "rev-vdW-DF2 single point on a slab in VASP, with Bader's charges by critic2, 4 runs (54 atoms): 542 to 735 s each on 16 vCPUs (AMD EPYC, Intel Xeon).", "RPBE, BEEF-vdW and r²SCAN+rVV10 single points on a slab in VASP, 4 runs (54 atoms): 1,650 to 3,093 s each on 16 vCPUs (AMD EPYC, Intel Xeon).", "rev-vdW-DF2 test for spin in VASP, 4 runs (54 atoms): 692 to 1,102 s each on 16 vCPUs (AMD EPYC)."]}